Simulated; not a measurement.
{"formula": "TlPm(SO4)2", "space_group": "C2/m", "property": "refractive index and optical absorption", "method": {"name": "r²SCAN by independent particles, moved to HSE06's gap, without excitons, local fields, phonons or spin–orbit coupling", "program": "our DFT code", "known_error": "We have no test with 4f electrons held in the core, and in our tests on 54 other crystals with direct gaps over 1.2 eV, it missed the refractive index measured below the gap by 3% on average."}, "notes": ["If p, d or f levels of Tl form a band edge, spin–orbit coupling mixes them, which can brighten a weak or forbidden transition, though not one that parity forbids, and can shrink the spread between polarisations. The 4f electrons of Pm are held in the core, so every transition from or to them is missing, and the real crystal can absorb light below these onsets.", "The onsets share the error of HSE06's gap. In our tests on 56 compounds of Tl, Pb or Bi, HSE06 without spin–orbit coupling missed the measured gap by 0.5 eV on average, and was usually too wide.", "Coordinates of k are in the reciprocal axes of the conventional cell.", "The remaining notes are on the crystal's structure and ground state.", "Pm is calculated as trivalent, with its 4f electrons held in the core, so their moment and levels are left out. Its PAW file is pslibrary's, regenerated with an added f projector that was set by agreement with VASP.", "The gap in r²SCAN is usually too narrow, but the 4f levels that are left out, above all Pr's and Tb's, can really lie inside a wide gap, and make the real one narrower still.", "With spin–orbit coupling a gap in r²SCAN is usually too narrow, so it needn't be nearer the real one than the gap without.", "The ground state's values with spin–orbit coupling are our DFT code's without it, plus the changes that VASP finds in r²SCAN, since our DFT code can't add it with our PAW files that hold 4f electrons in the core."], "caution": "Some of these results are doubtful; see the notes after them.", "values": {"refractive_index_at_long_wavelengths": 1.64, "electronic_permittivity": 2.67, "refractive_index_at_589_nm": 1.65, "refractive_index_at_589_nm_by_polarisation": {"at 6° from a": 1.64, "along b": 1.64, "nearly perpendicular to the ab plane": 1.67}, "birefringence_at_long_wavelengths": 0.028, "birefringence_at_589_nm": 0.029, "abbe_number": 51, "onset_of_direct_absorption_at_1_per_μm_eV": 6.88, "onset_above_band_gap_eV": 0.21, "onset_of_direct_absorption_at_10_per_μm_eV": 7.03, "direct_absorption_at_589_nm_per_μm": 0, "efficiency_of_an_ideal_solar_cell_0.5_μm_thick_by_direct_absorption_percent": 0.0}, "structure": {"cell": {"a": 8.91, "b": 5.58, "c": 8.491, "beta": 92.78}, "sites": [["Tl", "2a", 0, 0, 0], ["Pm", "2c", 0, 0, 0.5], ["S", "4i", 0.3681, 0, 0.7229], ["O", "4i", 0.2462, 0, 0.5967], ["O", "4i", 0.3113, 0, 0.8797], ["O", "8j", 0.0372, 0.2839, 0.3021]], "relaxed_in": "r²SCAN", "starting_structure": "a calculated one, made by putting other elements into a structure from the Materials Project or the Crystallography Open Database and relaxing it with the learned potential PET-OMat"}, "ground_state": {"method": "r²SCAN", "program": "our DFT code", "energy_above_hull_meV_per_atom": 24, "magnetic_order_without_4f_moments": "none"}, "notes_on_the_results": {"notes": ["Every transition is moved up by 0.97 eV, which makes the least direct gap 6.75 eV, as in HSE06. The band gap in HSE06 is 6.67 eV, and without phonons nothing is absorbed between the two.", "The transition across r²SCAN's least direct gap, at the zone-boundary point k = (0, 0, 0.5), is weak: its Kane energy 2|p|²/m is 0.95 eV, as a mean over polarisations. The first transition at that point whose mean Kane energy is 1 eV or more lies 0.68 eV higher.", "Some polarisation reaches 1 per μm at 6.76 eV, and at 6.93 eV all of them do, a spread of 0.17 eV. The first polarisation lies at 21° from c and the last at 14° from a, 85° apart.", "Up to 14 eV, the mean ε₂, smoothed by 0.1 eV, has peaks of 3.7 at 8.1 eV, 3.5 at 9.2 eV, 2.7 at 10.0 eV and 3.4 at 11.8 eV.", "Spin–orbit coupling, which is left out, narrows the least direct gap by an estimated 0.29 eV, and may move the onsets by as much.", "The remaining notes are on the crystal's structure and ground state.", "The ground state's band edges weren't searched for again with spin–orbit coupling, so its gap with that may be too wide."]}, "run_times": {"this_property": ["Our DFT code, HSE06 single point with band energies (12 atoms, 30 k-points, bands at 6 k-points): 40 s on 16 vCPUs (AMD EPYC).", "Our DFT code, r²SCAN single point with independent-particle optics (12 atoms, 96 k-points, 48-point k-mesh for the optics, 93 bands, k·p interpolation between the k-points): 62 s on 4 vCPUs (Intel Xeon).", "Our DFT code, r²SCAN single point with independent-particle optics (12 atoms, 96 k-points, 1 k-point for the optics, 34 empty bands): 23 s on 4 vCPUs (Intel Xeon).", "Together these used 16 vCPU-minutes."]}}